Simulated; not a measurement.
{"formula": "BaSr2Al2", "space_group": "Cmc2_1", "property": "Bader charges", "method": {"name": "r²SCAN+rVV10, with Bader's analysis of the density", "program": "our DFT code", "known_error": "In our tests on over 100 crystals, our DFT code's and VASP's mean charges of an element differed by 0.01 e in the median, and by about 0.3 e at most, in perchlorates, where our DFT code's match a calculation with all the electrons."}, "notes": ["Sites are numbered by element in the order of the structure's list, and are given only where an element's atoms differ by 0.05 e or more.", "A Bader charge is not an oxidation state: in a salt it's usually smaller, and in an alloy it also counts how the atoms share the space.", "Our own script averages the atoms' charges, and gives any maximum of the density on a bond between two like atoms of a non-metal or metalloid to those atoms.", "Electrons between the atoms, as in an electride, count as an atom's unless the density has a maximum there."], "caution": "The crystal's structure or ground state is in some doubt; see the notes after the results.", "structure": {"cell": {"a": 4.569, "b": 25.949, "c": 6.777}, "sites": [["Ba", "4a", 0, 0.1012, 0], ["Sr", "4a", 0, 0.2736, 0.2532], ["Sr", "4a", 0, 0.4424, 0.9973], ["Al", "4a", 0, 0.1552, 0.4806], ["Al", "4a", 0, 0.3271, 0.7778]], "relaxed_in": "r²SCAN+rVV10", "starting_structure": "a calculated one from the Alexandria database"}, "values": {"mean_charges_e": {"Ba": 0.91, "Sr": 0.9, "Al": -1.35}, "charges_of_unlike_sites_e": {"Sr1": 1.29, "Sr2": 0.5, "Al1": -1.38, "Al2": -1.32}, "mean_basin_volumes_Å3": {"Ba": 40.1, "Sr": 36.7, "Al": 43.7}}, "ground_state": {"method": "r²SCAN+rVV10", "program": "our DFT code", "energy_above_hull_meV_per_atom": 61, "magnetic_order": "none", "kind_of_order_is_decided_in_this_method": false}, "notes_on_the_results": {"notes": ["The remaining notes are on the crystal's structure and ground state.", "A rougher run with a net moment of 1 μB held in the primitive cell lay 7.3 meV per atom lower, so a state with moments probably lies lower."]}, "run_times": {"this_property": ["Our DFT code, r²SCAN+rVV10 single point with Bader charges (10 atoms, 288 k-points): 20 s on 16 vCPUs (AMD EPYC)."]}}